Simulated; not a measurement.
{"reaction": "CoCp2 + H2O → CoCp(OH) + CpH", "what": "Exchange of Cp in bis(cyclopentadienyl)cobalt with H2O, in the gas", "ligands": {"Cp": "cyclopentadienyl", "OH": "hydroxo"}, "about": "Each species is calculated as one uncharged molecule in vacuum, in its lowest form found, whatever its form in a real solid, liquid or vapour. Molecules are chosen to fill series, and some have never been made.", "series": ["Exchange of Cp in MCp2 with H2O, in the gas", "Exchange of X in CoX2 with H2O, in the gas", "Exchange of Cp in CoCp2 with a co-reactant, in the gas"], "method": {"program": "The DFT code, in Gaussian basis sets, with all electrons and scalar relativity (X2C).", "structures": "Shapes, conformers and spins were searched with the learned potential OrbMol-v2. The lowest few of each spin were then relaxed in PBE0-D3(BJ), which also gave the harmonic vibrations. That used x2c-TZVPPall on C and H, and the energies' basis on other atoms.", "energies": "Single points on those structures, each with a search for lower electronic states, in x2c-TZVPPall (quadruple zeta from K on) with added diffuse functions, and with no counterpoise correction. Open shells are unrestricted, and so is a singlet where that lowers it. Each species has the spin that is lowest in ωB97M-V, which is the main method. ωB97M(2) is a double hybrid. Its second-order term can fail badly for a partly filled d shell, above all in the first row.", "CCSD(T)": "On restricted Hartree–Fock orbitals, in x2c-TZVPPall, plus MP2's change on going to x2c-QZVPPall with added diffuse functions. Hf to Hg instead have cc-pwCVTZ-PP and cc-pwCVQZ-PP, with core potentials. The valence is correlated, with any shells just under it, and the rest is frozen. It isn't extrapolated to a complete basis.", "thermal_terms": "An ideal gas at 1 bar, of rigid rotors with PBE0-D3(BJ)'s unscaled harmonic vibrations. The entropy of modes under about 100 cm⁻¹ is damped by Grimme's formula. Only one conformer counts, so entropies and free energies of floppy molecules are rough. All the methods share these terms, and the spin–orbit shift.", "charges_and_bond_orders": "Intrinsic charges and spin populations come from the DFT code's own form of intrinsic atomic orbitals, and bond orders are Wiberg–Mayer indices in similar orbitals.", "spin_orbit_coupling": "Only degenerate radicals' first-order lowering is counted, from their PBE0 orbitals, or for a free atom from the DFT code's built-in PBE atom."}, "check_against_measurements": "This reaction counts as unchecked, as the check had too few cases like it. On 30 measured exchange enthalpies (nearly all the mean, per ligand, of replacing all of a centre's halides, methyls or hydrides with HF or water), ωB97M-V is off by a mean of 5 kJ/mol (11%), and passes the marks that were set beforehand.", "check_of_the_search": "Of 139 random reactions that were searched again, with 2.5 times the effort and other random starts, 0 of 263 species and 2 of 32 saddles came out over 4 kJ/mol lower. The largest fall in a barrier was 41 kJ/mol (13%). The reaction enthalpies moved by a mean of 0.1 kJ/mol (0.04%). That leaves out 1 whose repeat hadn't ended.", "doubts": ["Some of these results are doubtful; see the notes after them."], "products_less_reactants": {"enthalpy_at_298_K_kJ_per_mol": {"ωB97M-V": 90.8, "PBE0-D3(BJ)": 93.2, "r²SCAN-D4": 133.0, "ωB97M(2)": 226.1, "CCSD(T)": 154.5}, "agreement": "The 5 values agree on its sign. They span 135 kJ/mol, or 149% of ωB97M-V's.", "its_parts_kJ_per_mol": {"ωB97M-V electronic energy": 91.1, "spin–orbit shift": 2.1, "PBE0-D3(BJ) zero-point energy": 1.3, "heating to 298 K": -3.6}, "PBE0-D3(BJ)_entropy_at_298_K_J_per_mol_K": 57, "ωB97M-V_Gibbs_energy_at_1_bar_kJ_per_mol": {"298 K": 74, "500 K": 62, "700 K": 50}, "D3(BJ)_dispersion's_part_of_PBE0's_value_kJ_per_mol": 11.4}, "barrier": {"path": "One step, in the reactant's spin, in which one molecule of the co-reactant binds to the centre, and passes a hydrogen to the leaving ligand's donor atom. No other mechanism was searched, and one may be faster. No saddle in the product's spin was searched, nor the crossing to it, so the real rate may be higher or lower by powers of ten. Any complex of the two reactants isn't calculated here. Where a Lewis acid meets a base such as NH3 or H2O, the barrier from their complex can be higher by 100 kJ/mol or more.", "search": "It's the lowest found in 24 tries with the learned potential OrbMol-v2, refined in PBE0-D3(BJ). Only the potential's own saddle, which lies close by, was followed downhill to both sides.", "check_against_measurements": "This kind of step is unchecked, as the check had no such case. A check on 9 measured activation energies (of β-hydride elimination from alkyls of B, Al and Ga, and of the decay of SiH4, Si2H6 and GeH4) missed its marks, as only 5 gave a saddle in PBE0. With ωB97M-V added for such saddles, 9 of the same cases give one, and ωB97M-V is off by a mean of 10 kJ/mol (6.3%), and most on Si2H6, whose saddle lies under its products. Its changes between like molecules are 83% off, and too few are clear for a verdict.", "notes": ["The saddle is a doublet, and leads to products of that spin or to their complex. Reaching the quartet product needs a change of spin, and a saddle in that spin may lie lower."], "from_the_separate_reactants_to_the_saddle_without_tunnelling": {"enthalpy_at_298_K_kJ_per_mol": {"ωB97M-V": 117.4, "PBE0-D3(BJ)": 106.6, "r²SCAN-D4": 96.9, "ωB97M(2)": 164.8, "CCSD(T)": 147.5}, "agreement": "The 5 values agree on its sign. They span 68 kJ/mol, or 58% of ωB97M-V's.", "its_parts_kJ_per_mol": {"ωB97M-V electronic energy": 123.8, "spin–orbit shift": 2.1, "PBE0-D3(BJ) zero-point energy": -2.1, "heating to 298 K": -6.5}, "PBE0-D3(BJ)_entropy_at_298_K_J_per_mol_K": -139, "ωB97M-V_Gibbs_energy_at_1_bar_kJ_per_mol": {"298 K": 159, "500 K": 188, "700 K": 216}, "D3(BJ)_dispersion's_part_of_PBE0's_value_kJ_per_mol": -8.4}, "saddle_in_PBE0-D3(BJ)": {"imaginary_wavenumber_cm⁻¹": 1075, "breaking": [{"bond": "O–H", "length_Å": 1.349, "order": 0.32}, {"bond": "Co–C", "length_Å": 3.049, "order": 0.02}], "forming": [{"bond": "C–H", "length_Å": 1.291, "order": 0.49}, {"bond": "Co–O", "length_Å": 1.869, "order": 0.46}], "moving_hydrogen's_intrinsic_charge_e": 0.3, "centre's_intrinsic_charge_e": 1.01, "atoms_Å": "Co 0.000 0.000 0.000; C 0.530 0.446 1.991; C 1.656 -0.029 1.299; C 1.875 0.841 0.192; C 0.927 1.898 0.242; C 0.068 1.622 1.322; H 0.073 -0.009 2.856; H 2.219 -0.921 1.523; H 2.648 0.720 -0.551; H 0.842 2.716 -0.454; H -0.802 2.198 1.600; C -2.308 -0.893 -1.782; C -2.416 -2.167 -1.094; C -2.216 -1.980 0.240; C -2.070 -0.566 0.487; C -2.195 0.102 -0.734; H -2.793 -0.681 -2.727; H -2.504 -3.123 -1.591; H -2.139 -2.751 0.992; H -2.131 -0.105 1.462; H -2.294 1.168 -0.872; O 0.253 -0.934 -1.599; H -1.037 -0.972 -1.992; H 0.861 -0.534 -2.219"}}, "rates": {"method": "Transition-state theory for this one path, with no tunnelling or recrossing, for a free precursor molecule in 100 Pa of the co-reactant. It's capped where the step or its reverse would outrun the collisions of hard spheres 5 Å across. Where the two bind by over about 90 kJ/mol, most of the precursor can be held as their complex, and reacts more slowly than this. No saddle in the product's spin was searched, nor the crossing to it, so the real rate may be higher or lower by powers of ten. It's the forward rate alone, in the high-pressure limit, so a small molecule at a reactor's pressure can be far slower, and a surface far faster. The rates aren't checked against measurements, and an error of 10 kJ/mol changes one 8-fold at 300 °C. The methods share their entropies, whose error can be tenfold too, and isn't in the spread.", "200 °C": {"log10_of_the_rate_per_s": {"ωB97M-V": -10.3, "PBE0-D3(BJ)": -9.1, "r²SCAN-D4": -8.0, "ωB97M(2)": -15.5, "CCSD(T)": -13.6}, "spread_across_methods_in_powers_of_ten": 7.5, "in_ωB97M-V": {"set_by": "the saddle", "ΔH_kJ_per_mol": 117, "log10_of_the_prefactor_of_exp(−ΔH/RT)_per_s": 2.6}}, "300 °C": {"log10_of_the_rate_per_s": {"ωB97M-V": -8.0, "PBE0-D3(BJ)": -7.0, "r²SCAN-D4": -6.1, "ωB97M(2)": -12.3, "CCSD(T)": -10.7}, "spread_across_methods_in_powers_of_ten": 6.2, "in_ωB97M-V": {"set_by": "the saddle", "ΔH_kJ_per_mol": 117, "log10_of_the_prefactor_of_exp(−ΔH/RT)_per_s": 2.7}}, "400 °C": {"log10_of_the_rate_per_s": {"ωB97M-V": -6.3, "PBE0-D3(BJ)": -5.5, "r²SCAN-D4": -4.7, "ωB97M(2)": -10.0, "CCSD(T)": -8.7}, "spread_across_methods_in_powers_of_ten": 5.3, "in_ωB97M-V": {"set_by": "the saddle", "ΔH_kJ_per_mol": 118, "log10_of_the_prefactor_of_exp(−ΔH/RT)_per_s": 2.8}}}, "species": [{"species": "CoCp2", "name": "bis(cyclopentadienyl)cobalt", "formula": "C10H10Co", "spin": "doublet", "⟨S²⟩_in_ωB97M-V": 0.768, "spins_tried": ["doublet", "quartet"], "electronic_energies_of_other_low_spins_over_this_one_kJ_per_mol": {"quartet": {"ωB97M-V": 11.2, "PBE0-D3(BJ)": 14.5, "r²SCAN-D4": 54.6, "ωB97M(2)": 133.2}}, "starts_relaxed": {"by the learned potential": 66, "by DFT, until clearly higher": 2}, "in_PBE0-D3(BJ)": {"bonds_to_the_centre": [{"ligand": "Cp", "count": 2, "binds": "by 5 of its 5 possible donor atoms", "distances_Å": {"Co–C": [2.072, 2.074, 2.117, 2.119, 2.133]}, "sum_of_those_bonds'_orders": 1.24, "ligand's_intrinsic_charge_e": -0.47}], "angles_degrees": {"Cp–Co–Cp": [180]}, "centre's_charge_e": {"intrinsic": 0.94, "Bader": 0.75}, "centre's_intrinsic_spin_population": 0.89, "dipole_moment_D": 0.0, "highest_filled_level_eV": -4.39, "orbital_gap_eV": 3.19, "zero_point_energy_kJ_per_mol": 439.0, "entropy_at_298_K_J_per_mol_K": 394, "strongest_harmonic_infrared_bands_[cm⁻¹,km/mol]": [[801, 152], [848, 18], [1018, 22], [1043, 32], [1409, 25]], "atoms_Å": "Co 0.000 0.000 0.000; C 1.232 0.303 1.697; C 1.969 -0.342 0.699; C 1.959 0.498 -0.463; C 1.284 1.697 -0.147; C 0.759 1.543 1.156; H 1.006 -0.083 2.678; H 2.422 -1.319 0.766; H 2.431 0.266 -1.405; H 1.105 2.525 -0.814; H 0.144 2.259 1.679; C -1.231 -0.304 -1.697; C -0.759 -1.544 -1.156; C -1.285 -1.697 0.147; C -1.960 -0.497 0.462; C -1.969 0.342 -0.699; H -1.005 0.082 -2.679; H -0.144 -2.260 -1.679; H -1.106 -2.524 0.815; H -2.432 -0.265 1.405; H -2.421 1.319 -0.767"}}, {"species": "H2O", "name": "water", "formula": "H2O", "smiles": "O", "spin": "singlet"}, {"species": "CoCp(OH)", "name": "(cyclopentadienyl)(hydroxo)cobalt", "formula": "C5H6CoO", "spin": "quartet", "⟨S²⟩_in_ωB97M-V": 3.764, "spins_tried": ["doublet", "quartet"], "electronic_energies_of_other_low_spins_over_this_one_kJ_per_mol": {"broken-symmetry doublet (a mixture of spins, with ⟨S²⟩ = 1.21 in ωB97M-V)": {"ωB97M-V": 62.5, "PBE0-D3(BJ)": 57.8, "r²SCAN-D4": 31.5, "ωB97M(2)": 14.2}}, "starts_relaxed": {"by the learned potential": 66, "by DFT, until clearly higher": 2}, "in_PBE0-D3(BJ)": {"bonds_to_the_centre": [{"ligand": "Cp", "count": 1, "binds": "by 5 of its 5 possible donor atoms", "distances_Å": {"Co–C": [2.142, 2.191, 2.191, 2.271, 2.271]}, "sum_of_those_bonds'_orders": 0.83, "ligand's_intrinsic_charge_e": -0.65}, {"ligand": "OH", "count": 1, "distances_Å": {"Co–O": 1.78}, "bond_order": 0.69, "relaxed_force_constant_N_per_m": 322, "ligand's_intrinsic_charge_e": -0.61}], "angles_degrees": {"Cp–Co–O": [161]}, "centre's_charge_e": {"intrinsic": 1.26, "Bader": 1.1}, "centre's_intrinsic_spin_population": 2.6, "dipole_moment_D": 1.74, "highest_filled_level_eV": -6.44, "orbital_gap_eV": 4.45, "zero_point_energy_kJ_per_mol": 253.3, "entropy_at_298_K_J_per_mol_K": 366, "strongest_harmonic_infrared_bands_[cm⁻¹,km/mol]": [[253, 66], [589, 208], [808, 73], [823, 78], [3952, 69]], "atoms_Å": "Co 0.000 0.000 0.000; C 1.940 -0.372 -0.829; C 1.236 -1.606 -0.834; C 0.996 -1.977 0.509; C 1.544 -0.981 1.346; C 2.127 0.013 0.526; H 2.301 0.159 -1.697; H 0.942 -2.165 -1.710; H 0.459 -2.855 0.835; H 1.500 -0.965 2.424; H 2.631 0.903 0.869; O -1.635 0.626 0.320; H -2.194 0.325 1.033"}}, {"species": "CpH", "name": "cyclopentadiene", "formula": "C5H6", "smiles": "C1=CCC=C1", "spin": "singlet"}], "notes_on_the_results": {"doubts": ["ωB97M-V's reaction energy is 64 kJ/mol below CCSD(T)'s 155 (both electronic), so the main value is unsure.", "The reaction energy by ωB97M(2) lies 93 kJ/mol outside the range of ωB97M-V, PBE0-D3(BJ) and r²SCAN-D4. Either side may be wrong, as where one determinant describes a species badly.", "ωB97M-V's barrier is 30 kJ/mol below CCSD(T)'s 154 (both electronic), so the main value is unsure.", "The barrier by ωB97M(2) lies 47 kJ/mol outside the range of ωB97M-V, PBE0-D3(BJ) and r²SCAN-D4. Either side may be wrong, as where one determinant describes a species badly.", "In ωB97M-V the quartet of CoCp2 is only 11 kJ/mol higher, which is too little to be sure of its spin.", "CCSD(T) is unsure for CoCp2, whose T1 diagnostic is 0.043.", "CCSD(T) is unsure for the saddle, whose T1 diagnostic is 0.051."]}, "run_times": ["search over shapes, conformers and spins, with the learned potential OrbMol-v2, 4 runs (3 to 21 atoms): 13 to 182 s each on 4 vCPUs (AMD EPYC, Intel Xeon).", "PBE0-D3(BJ) relaxations and vibrations, in the DFT code, 2 runs (13 to 21 atoms): 416 to 856 s each on 8 vCPUs (AMD EPYC).", "single points in four functionals, with PBE0's charges and bond orders, in the DFT code, 4 runs (13 to 21 atoms): 235 to 561 s each on 8 vCPUs (AMD EPYC).", "PBE0-D3(BJ) relaxations and vibrations, in the DFT code, 2 runs (3 to 11 atoms): 7 to 23 s each on 4 vCPUs (AMD EPYC).", "single points in four functionals, with PBE0's charges and bond orders, in the DFT code, 2 runs (3 to 11 atoms): 13 to 40 s each on 4 vCPUs (AMD EPYC).", "CCSD(T) in a triple-zeta basis, and MP2 in a quadruple-zeta one, in the DFT code (21 atoms): 126 s on one H200.", "CCSD(T) in a triple-zeta basis, and MP2 in a quadruple-zeta one, in the DFT code (3 atoms): 3 s on 4 vCPUs (AMD EPYC).", "CCSD(T) in a triple-zeta basis, and MP2 in a quadruple-zeta one, in the DFT code (13 atoms): 1,608 s on 16 vCPUs (AMD EPYC).", "CCSD(T) in a triple-zeta basis, and MP2 in a quadruple-zeta one, in the DFT code (11 atoms): 24 s on 8 vCPUs (AMD EPYC).", "search for the saddle point, with the learned potential OrbMol-v2 (24 atoms): 1,397 s on 4 vCPUs (AMD EPYC).", "PBE0-D3(BJ) saddle search and vibrations, in the DFT code (24 atoms): 222 s on 16 vCPUs (AMD EPYC).", "single points in four functionals, with PBE0's charges and bond orders, in the DFT code (24 atoms): 272 s on 16 vCPUs (AMD EPYC).", "CCSD(T) in a triple-zeta basis, and MP2 in a quadruple-zeta one, in the DFT code (24 atoms): 346 s on one H100."]}